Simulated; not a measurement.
{"formula": "NaRhO2", "space_group": "R-3m", "property": "point defect", "of": {"defect": "Rh on Na's site"}, "method": {"name": "DD-RSH-CAM supercell at one k-point, with the atoms held where r²SCAN left them after a search in PBEsol, and corrected for its size", "program": "VASP 6.6.1, with our DFT code for the band gap and the permittivities, and pydefect 0.10.1 for the correction"}, "notes": ["Charges from +4 to −2 were calculated, in a supercell of 80 atoms whose images lie 10.3 Å apart. There, at one mean-value k-point, away from Γ, VASP relaxed 21 defect structures with PBEsol, and then, with r²SCAN, the best at each charge that the defect held. A relaxation stops, often at its first step in the second functional, once it is predicted to gain under 4 meV more in the first or 8 meV in the second, and that gain is counted. One that runs out of steps may have up to 50 meV left. The size correction (after Kumagai and Oba) uses a static permittivity of 6.0 to 11.0 by axis.", "VASP then ran DD-RSH-CAM on four of the defect's structures and on the perfect cell, with the atoms held. Those are the states that were stable in r²SCAN or might become so, with any other spin that lay lowest in PBEsol but that neither of the two could hold, and the hybrid hasn't tested any other charge. The valence-band top is the perfect cell's highest level, moved by r²SCAN's step from its k-point to the true top, and the gap of 4.4 eV is DD-RSH-CAM's by our DFT code. DD-RSH-CAM's share of exact exchange falls from 100% at short range to 17% at long range, which is the inverse of the crystal's electronic permittivity, and is half way between at 0.3 Å. Where a band edge is made of d levels whose shell isn't full, DD-RSH-CAM's gap can be far too wide: by 1 to 3 eV in the monoxides from MnO to NiO (Liu et al., 2020, J. Phys.: Condens. Matter 32, 015502). In our tests it is 0.7 eV too wide in TiO₂, whose shell is empty, and in LiCoO₂, whose cobalt has no moment, it is 6.5 eV where HSE06 gives 4.2.", "Where Rh has a partly filled d or f shell, its levels are less sure, since its structures and spins come from semilocal functionals, and a hybrid too can misplace such a shell.", "Each charge's spin was chosen at a k-point that splits degenerate levels, and in PBEsol unless another came close there, so a higher one may be the true one. Only the nearest neighbours are listed, so longer bonds may be left out.", "The remaining notes are on the crystal's structure and ground state.", "In our tests on compounds of Rh, Ir, Pd, Pt or Au with oxygen or a halogen, the gap in r²SCAN was typically 30 to 50% narrower than HSE06's, which may itself be too wide."], "caution": "Some of these results are doubtful; see the notes after them.", "structure": {"cell": {"a": 3.116, "c": 15.318}, "sites": [["Na", "3a", 0, 0, 0], ["Rh", "3b", 0, 0, 0.5], ["O", "6c", 0, 0, 0.2337]], "relaxed_in": "r²SCAN", "starting_structure": "a measured one from the Crystallography Open Database"}, "values": {"host_band_gap_eV": 4.35, "stable_charges": [1, 0], "further_charges_may_be_stable": true, "transition_levels": [{"charges": "+1/0", "above_valence_band_eV": 1.63, "below_conduction_band_eV": 2.73}]}, "ground_state": {"method": "r²SCAN", "program": "our DFT code", "energy_above_hull_meV_per_atom": 0, "magnetic_order": "none"}, "notes_on_the_results": {"notes": ["A charge of +2 isn't counted, since its last carriers may belong to the host, and stay near the defect only in so small a cell. But it may be a real state of the defect.", "As the Fermi level rises through the gap, the defect's charge seems to go from +2 to +1, then 0. (+2/+1) isn't settled, and came out 0.81 eV above the valence-band top and 3.55 eV below the conduction-band bottom. (+1/0) lies 1.63 eV above the valence-band top and 2.73 eV below the conduction-band bottom. No negative state was found to be stable in the gap.", "Counting from the valence-band top, the study from r²SCAN's energies, in HSE06's gap of 3.2 eV, has no level in the gap.", "At a charge of +2, it has 6 O at 2.14 to 2.17 Å, where Na had 6 O at 2.36 Å. At a charge of +1, with one unpaired electron and 80% of the atoms' spin on one Rh, it has 6 O at 2.19 to 2.38 Å, where Na had 6 O at 2.36 Å. At a charge of 0, with two unpaired electrons and 83% of the atoms' spin on one Rh, it has 6 O at 2.34 Å, where Na had 6 O at 2.36 Å.", "At a charge of +2, DD-RSH-CAM leaves a force of 0.8 eV/Å, net of any in the perfect cell, on an atom, so that state might gain up to some tenths of an eV by relaxing."], "on_the_method": {"known_error": "This sort of defect wasn't checked systematically, but donors' levels deeper than 0.1 eV were 0.4 eV from measured ones on average, and anion vacancies' 0.2 eV."}}, "run_times": {"this_property": ["Our DFT code, r²SCAN DFPT permittivity and Born charges with their ground state (4 atoms, 432 k-points, further k-points of its own for the field's response): 11 s on 4 vCPUs (AMD EPYC).", "Our DFT code, RPA@r²SCAN dielectric matrix at one q-point with its ground state (4 atoms, 16 k-points, 385 empty bands, 150 eV screening cutoff): 3 s on 4 vCPUs (Intel Xeon).", "Our DFT code, DD-RSH-CAM single point (4 atoms, 256 k-points): 12 s on 16 vCPUs (Intel Xeon).", "Our DFT code, DD-RSH-CAM's screened stand-in single point with band energies (4 atoms, 256 k-points, bands at 3 k-points): 16 s on 16 vCPUs (Intel Xeon).", "Our DFT code, r²SCAN single point (4 atoms, 256 k-points): 4 s on 4 vCPUs (Intel Xeon).", "Our DFT code, HSE06 single point with band energies (4 atoms, 256 k-points, bands at 3 k-points): 19 s on 16 vCPUs (Intel Xeon).", "Our DFT code, r²SCAN single point with band energies (4 atoms, 500 k-points, bands at 4 k-points): 5 s on 4 vCPUs (Intel Xeon).", "Our DFT code, r²SCAN DFPT Γ-point phonons, permittivity and Born charges with their ground state (4 atoms, 432 k-points, further k-points of its own for the field's response): 22 s on 4 vCPUs (AMD EPYC).", "pydefect, finite-size charge corrections, 23 runs: 2 to 3 s each on 4 vCPUs, summing to 63 s.", "Its runs, timed or not, include those on the perfect crystal, and the semilocal search for the defect's structures."]}}